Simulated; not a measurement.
{"formula": "Ca2Pt3AgGe4", "space_group": "P-4m2", "property": "relaxed structure and formation energy", "method": {"name": "r²SCAN", "program": "our DFT code", "known_error": "On alloys and other crystals with few anions or none in our tests, it missed measured formation enthalpies by 0.05 eV per atom and volumes by 1.5% on average. Its competing phases and elements may have used any of our builds. Put on one zero, their energies agreed within 0.13 meV per atom in nine of ten, but about one magnetic run in fifty ended in another state."}, "notes": ["A learned potential took the relaxation's first steps, and DFT finished it. No distortion of lower symmetry was looked for, except any that an order of spins or orbitals brings, so the crystal may be unstable against one.", "The values with spin–orbit coupling rest on a further run, with no atom moved. All the others leave it out. In our tests on six compounds, our DFT code and VASP differed by 0.01 eV per atom on average in the coupling's effect on the formation energy.", "The hull is built from a list of measured and predicted phases of these elements, in the same method. Most of those were relaxed by a learned potential and then loosely by DFT, which in a few left the potential's cell as it was.", "In our tests the cohesive energies of 22 transition metals missed by 0.4 eV per atom on average, and a compound carries its elements' errors in proportion.", "The states at the Fermi level are averaged over about 0.1 eV.", "A label such as Pt1 counts that element's sites, in the structure's order.", "The formation energy is relative to fcc Ca, fcc Pt, fcc Ag and diamond Ge.", "Our list of phases has no other structure of this formula, so none was compared."], "structure": {"cell": {"a": 4.345, "c": 10.148}, "sites": [["Ca", "2g", 0, 0.5, 0.254], ["Pt", "1a", 0, 0, 0], ["Pt", "2g", 0, 0.5, 0.6224], ["Ag", "1b", 0.5, 0.5, 0], ["Ge", "1c", 0.5, 0.5, 0.5], ["Ge", "1d", 0, 0, 0.5], ["Ge", "2g", 0, 0.5, 0.8639]], "relaxed_in": "r²SCAN", "before_relaxation": {"source": "a calculated one from the Alexandria database", "space_group": "P-4m2", "cell": {"a": 4.37, "c": 10.306}, "sites": [["Ca", "2g", 0, 0.5, 0.2533], ["Pt", "1a", 0, 0, 0], ["Pt", "2g", 0, 0.5, 0.6245], ["Ag", "1b", 0.5, 0.5, 0], ["Ge", "1c", 0.5, 0.5, 0.5], ["Ge", "1d", 0, 0, 0.5], ["Ge", "2g", 0, 0.5, 0.8644]]}}, "values": {"formation_energy_eV_per_atom": -0.699, "energy_above_hull_meV_per_atom": 39, "cohesive_energy_eV_per_atom": 4.66, "band_gap_eV": 0.0, "states_at_fermi_level_per_eV_per_atom": 0.39, "unenhanced_sommerfeld_coefficient_mJ_per_K2_per_mol_of_atoms": 0.91, "density_g_per_cm3": 9.22, "volume_Å3_per_atom": 19.15, "magnetic_order": "none", "formation_energy_with_spin_orbit_eV_per_atom": -0.689, "band_gap_with_spin_orbit_eV": 0.0, "states_at_fermi_level_with_spin_orbit_per_eV_per_atom": 0.38, "dimensions_of_bonding": 3, "is_polar": false, "nearest_neighbours_Å": {"Pt–Ge": 2.45, "Ag–Ge": 2.57, "Ca–Ge": 3.3}, "neighbours": {"Ca": "8 Ge (4 at 3.30 and 4 at 3.31 Å), 6 Pt (4 at 3.32 and 2 at 3.37 Å) and 2 Ag at 3.37 Å [1 more Ge at 3.96 Å]", "Pt1": "4 Ge at 2.57 Å, 4 Ag at 3.07 Å and 4 Ca at 3.37 Å", "Pt2": "5 Ge (1 at 2.45 and 4 at 2.50 Å) and 4 Ca at 3.32 Å", "Ag": "4 Ge at 2.57 Å, 4 Pt at 3.07 Å and 4 Ca at 3.37 Å", "Ge1 and Ge2": "4 Pt at 2.50 Å, 4 Ge at 3.07 Å and 4 Ca at 3.31 Å", "Ge3": "3 Pt (1 at 2.45 and 2 at 2.57 Å), 2 Ag at 2.57 Å and 4 Ca at 3.30 Å"}, "shortest_distances_of_other_pairs_Å": {"Pt–Pt": 3.95}, "lowest_mixture_of_other_formulas": [{"formula": "CaPt2Ge2", "space_group": "P2_1/c", "share_of_atoms": 0.5, "formation_energy_eV_per_atom": -0.848, "structure_is_from": "OQMD"}, {"formula": "CaPtGe2", "space_group": "Immm", "share_of_atoms": 0.4, "formation_energy_eV_per_atom": -0.787, "structure_is_from": "the Materials Project"}, {"formula": "Ag", "share_of_atoms": 0.1}], "energy_above_that_mixture_meV_per_atom": 39}, "notes_on_the_results": {"notes": ["No lower state came from starting with parallel spins."]}, "run_times": {"relaxation_and_ground_state": ["The learned potential PET-MAD, first guess at the structure, which DFT may not use (10 atoms): 11 s on 4 vCPUs (AMD EPYC).", "Our DFT code, r²SCAN single point, 5 runs (10 atoms): from 15 s (192 k-points, light settings) to 34 s (486 k-points) on 4 vCPUs (AMD EPYC), summing to 1.9 min.", "Our DFT code, r²SCAN relaxation (10 atoms, 196 k-points, 4 steps): 29 s on 4 vCPUs (AMD EPYC).", "Our DFT code, r²SCAN relaxation (10 atoms, 486 k-points, 5 steps): 21 s on 16 vCPUs (AMD EPYC).", "Our DFT code, r²SCAN single point with band energies (10 atoms, 256 k-points, bands at 126 k-points): 17 s on 16 vCPUs (AMD EPYC).", "Our DFT code, r²SCAN single point with density of states (10 atoms, 147 k-points, 1,176-point k-mesh for the density of states): 11 s on 16 vCPUs (AMD EPYC).", "Our DFT code, r²SCAN+SOC single point with density of states (10 atoms, 147 k-points, 1,176-point k-mesh for the density of states): 56 s on 16 vCPUs (AMD EPYC).", "Together these used 38 vCPU-minutes."]}}